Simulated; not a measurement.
{"formula": "ZnAl2S4", "space_group": "Fd-3m", "property": "point defect", "of": {"defect": "Si on Al's site"}, "method": {"name": "r²SCAN supercell at one k-point, searched from several starting structures in PBEsol, corrected for its size, and set against HSE06's band edges", "program": "VASP 6.6.1, with our DFT code for the band edges and the permittivity, and pydefect 0.10.1 for the correction", "known_error": "Twenty donors' levels were 0.15 eV from measured ones on average, but the seven deeper than 0.1 eV were 0.4 off and the worst 1.4; formation energies were 0.5 eV off for Schottky and Frenkel pairs, nearly all in halides, and a like calculation of neutral oxygen vacancies was 0.8 eV off."}, "notes": ["Charges from +1 to −1 were calculated, in a supercell of 56 atoms whose images lie 10.0 Å apart. There, at one mean-value k-point, away from Γ, VASP relaxed eight defect structures with PBEsol, and then, with r²SCAN, the best at each charge that the defect held. A relaxation stops, often at its first step in the second functional, once it is predicted to gain under 4 meV more in the first or 8 meV in the second, and that gain is counted. One that runs out of steps may have up to 50 meV left. The size correction (after Kumagai and Oba) uses a static permittivity of 10.6.", "The remaining notes are on the crystal's structure and ground state.", "The gap in r²SCAN is typically 20 to 30% too narrow, by our tests."], "caution": "Some of these results are doubtful; see the notes after them.", "structure": {"origin_choice": 2, "cell": {"a": 10.017}, "sites": [["Zn", "8a", 0.125, 0.125, 0.125], ["Al", "16d", 0.5, 0.5, 0.5], ["S", "32e", 0.2593, 0.2593, 0.2593]], "relaxed_in": "r²SCAN", "starting_structure": "a measured one from the Crystallography Open Database"}, "values": {"host_band_gap_eV": 3.43, "stable_charges": [1, 0, -1], "transition_levels": [{"charges": "+1/0", "above_valence_band_eV": 2.6, "below_conduction_band_eV": 0.83}, {"charges": "0/-1", "above_valence_band_eV": 2.94, "below_conduction_band_eV": 0.5}], "formation_energy_with_fermi_level_at_valence_band_top_eV": {"+1": -1.07, "0": 1.53, "-1": 4.46}, "formation_energy_with_fermi_level_in_mid_gap_eV": 0.65, "growth_for_these_energies": {"favours_the_defect": "most", "chemical_potentials_from_elements_at_0_K_eV": {"Si": 0.0, "Al": -1.52}, "in_equilibrium_with": ["elemental Si", "solid SiS₂ from the Materials Project", "solid ZnS from the Materials Project"]}, "unpaired_electrons": {"+1": 0, "0": 1, "-1": 0}, "capture_of_a_carrier": {"charge_before": 0, "captures": "hole", "zero_phonon_line_eV": 2.6, "relaxation_energy_eV": 0.38, "mean_phonon_energy_meV": 40, "huang_rhys_factor": 9.5, "classical_barrier_to_nonradiative_capture_eV": 3.22, "emission_peak_if_radiative_eV": 2.22, "emission_width_at_300_K_eV": 0.36}}, "ground_state": {"method": "r²SCAN", "program": "our DFT code", "energy_above_hull_meV_per_atom": 0, "magnetic_order": "none"}, "notes_on_the_results": {"notes": ["Aligned by the mean electrostatic potential, HSE06's valence-band top lies 0.43 eV below r²SCAN's, and its conduction-band bottom 0.08 eV above r²SCAN's, whose gap is 2.92 eV with the supercell's settings. Unless it is said below, a deep level stays put while those edges move, so its depth changes by that edge's shift.", "At a charge of +1, it has 6 S at 2.34 Å, where Al had 6 S at 2.41 Å. At a charge of 0, with one unpaired electron and 43% of the atoms' spin on one Si, it has 6 S at 2.41 Å, where Al had 6 S at 2.41 Å. At a charge of −1, it has 6 S at 2.53 Å, where Al had 6 S at 2.41 Å.", "At a charge of 0 the defect can capture a hole from the valence-band top, which frees 2.60 eV. The atoms then move, by 1.3 amu^½ Å in mass-weighted distance, and give 0.38 eV to phonons, so the emission peaks at 2.22 eV. Of that relaxation, 0.13 eV is the correction for the cell's size, mostly for the ions' polarisation beyond it. The motion and its forces are only those within the cell. By the forces that set off that motion, the phonons' mean energy is 40 meV, and so the Huang–Rhys factor is 9.5. That makes the band 0.29 eV wide at half its height in the cold, and 0.36 eV at 300 K. The two states' parabolas cross 3.2 eV up, which is the classical barrier to capture without light. Any error in HSE06's gap passes into these energies. Stiff modes rule the phonons' mean energy, so the Huang–Rhys factor is a lower bound. In our tests in GaN, this method's emission peaks were 0.15 to 0.9 eV too low.", "With the Fermi level less than 1.07 eV above the valence-band top its energy is below zero, so it would form until it had pushed the Fermi level back.", "Only the nearest neighbours are listed, so longer bonds may be left out. HSE06 often makes so wide a gap too narrow, by a few tenths of an eV or, in the widest, by over 2 eV, so levels may lie further from one edge or both than is given, and one just inside the true gap may be missed. The edges' error also passes into the formation energies of charged states, and of those with a shallow or localised carrier."]}, "run_times": {"this_property": ["Our DFT code, r²SCAN single point (14 atoms, 4×4×4 k-mesh): 5 s on 4 vCPUs (Intel Xeon).", "Our DFT code, HSE06 single point with band energies (14 atoms, 4×4×4 k-mesh, bands at 1 k-point): 45 s on 16 vCPUs (Intel Xeon).", "Our DFT code, r²SCAN single point with band energies (14 atoms, 4×4×4 k-mesh, bands at 4 k-points): 5 s on 4 vCPUs (Intel Xeon).", "Our DFT code, r²SCAN DFPT Γ-point phonons, permittivity and Born charges with their ground state (14 atoms, 4×4×4 k-mesh, further k-points of its own for the field's response): 23 s on 16 vCPUs (Intel Xeon).", "pydefect, finite-size charge corrections, 10 runs: 2 to 4 s each on 4 vCPUs, summing to 31 s.", "Its runs, timed or not, include those on the perfect crystal, and any on an element, but not those behind its hull of competing phases."]}}